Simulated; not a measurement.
{"formula": "CrAu3", "space_group": "Pmmn", "property": "Mössbauer parameters", "of": {"nucleus": "197Au"}, "method": {"name": "r²SCAN", "program": "dft", "known_error": "Those of linear gold(I) were 11 to 38% too small, and those of square-planar gold(III) up to 1.9 mm/s off, most of all where the measured one is near zero. These runs use the DFT code's usual PAW data, as the ground state did."}, "notes": ["The hyperfine field rests on the calculated magnetic order, leaves out its orbital and dipolar parts, which can be as large, and isn't given as a value. It has hardly been tested at this nucleus, and may be several times off.", "Spin–orbit coupling is left out, which can move the gradients at and beside Au. In our tests it moved some heavy elements' by next to nothing, and Bi's in Bi₂Se₃ by over half.", "The gradients are those of the magnetic state, whose order, uneven filling of the orbitals or slight distortion can give a site a gradient or an asymmetry that the structure's symmetry forbids.", "The remaining notes are on the crystal's structure and ground state.", "r²SCAN puts the magnetic metals Cr, Fe and Co too low in energy beside many of their compounds, so one that has been made can seem unstable, most of all where that element is among its competing phases.", "r²SCAN can give a metal moments that are too large, or that the real one lacks, and can choose the wrong order."], "caution": "The crystal's structure or ground state is in some doubt; see the notes after the results.", "values": {"sites": {"Au1": {"isomer_shift_mm_per_s": null, "quadrupole_splitting_mm_per_s": -0.55, "Vzz_1e21_V_per_m2": -4.91, "asymmetry": 0.63, "Vzz_axis": "at 32° to its shortest bond (to Au)", "contact_hyperfine_field_T": null}, "Au2": {"isomer_shift_mm_per_s": null, "quadrupole_splitting_mm_per_s": -0.33, "Vzz_1e21_V_per_m2": -2.88, "asymmetry": 0.67, "Vzz_axis": "at 34° to its shortest bond (to Au)", "contact_hyperfine_field_T": null}}}, "structure": {"origin_choice": 2, "cell": {"a": 4.799, "b": 5.731, "c": 4.95}, "sites": [["Cr", "2a", 0.25, 0.25, 0.1674], ["Au", "2b", 0.25, 0.75, 0.1609], ["Au", "4e", 0.25, 0.4995, 0.6687]], "relaxed_in": "r²SCAN", "starting_structure": "a calculated one from the Alexandria database"}, "ground_state": {"method": "r²SCAN", "program": "dft", "energy_above_hull_meV_per_atom": 6, "magnetic_order": "antiferromagnetic"}, "notes_on_the_results": {"notes": ["The parameters are for atoms at rest. Velocities are for the γ ray of 77.3 keV. The splitting has the sign of eQVzz, for the ground level's tabulated quadrupole moment Q of +547 mb (Stone, IAEA, INDC(NDS)-0833, 2021). A site's number counts its element's sites in the structure's order.", "At Au1 the isomer shift comes out as +1.08 mm/s.", "At Au1 the calculation gives a contact hyperfine field of size 16.1 T.", "At Au2 the isomer shift comes out as +1.16 mm/s.", "At Au2 the calculation gives a contact hyperfine field of size 0.7 T.", "By Löwdin's projections in the DFT code, Au1's d orbitals hold 9.74 electrons, and dxy + dx²−y² − (dxz + dyz)/2 − dz² is 0.00, with z along the axis of Vzz; Au2's d orbitals hold 9.74 electrons, and dxy + dx²−y² − (dxz + dyz)/2 − dz² is +0.01, with z along the axis of Vzz. These counts move charge from anions to cations, so they compare only between sites with like neighbours, and to about 0.03 electron. A positive imbalance makes Vzz more positive, but uneven p orbitals, which aren't counted, often outweigh it.", "The isomer shift is against a source in Pt, from the density at the nucleus by a straight line that is fitted to the measured shifts of 12 sites. It misses those by nearly a fifth of their range, so the shift isn't given as a value.", "The remaining notes are on the crystal's structure and ground state.", "In its magnetic order, a distortion shifts atoms by up to 0.01 Å, which is averaged out in the structure that is given."]}, "run_times": {"this_property": ["r²SCAN single point with electric field gradients (16 atoms, 686 k-points, spin-polarised): 2.5 min on 16 vCPUs (Intel Xeon).", "r²SCAN single point with electric field gradients on a coarser k-mesh as a check (16 atoms, 336 k-points, spin-polarised): 1.9 min on 16 vCPUs (Intel Xeon).", "r²SCAN single point (16 atoms, 336 k-points, spin-polarised): 88 s on 16 vCPUs (Intel Xeon).", "Together these used 94 vCPU-minutes."]}}